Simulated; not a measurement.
{"formula": "Fe2InSnO6", "space_group": "P1", "property": "band gap", "method": {"name": "HSE06, without phonons or spin–orbit coupling, but for the values that name the coupling", "program": "dft", "known_error": "In our tests on 44 magnetic insulators of 3d metals, HSE06 missed the measured gap, mostly an edge of absorption, by 0.7 eV on average, and was usually too wide."}, "notes": ["Those differ slightly, which adds to the error of any difference between the runs, and can by itself fail a check.", "The least direct gap is taken within one spin.", "HSE06's band edges were sought on its k-mesh, at points where the ground state's bands lie at or near their edges, and where its own levels pointed to a narrower gap. So a place that symmetry doesn't fix is usually taken from those bands, and is only rough.", "That is with the moments along c, and is only an estimate, since a magnet's band edges may be other states in the two methods.", "Coordinates of k are in the reciprocal axes of the conventional cell.", "The remaining notes are on the crystal's structure and ground state.", "r²SCAN+U can choose the wrong magnetic order, or give one to a crystal that really has none.", "With a U, an order of the d orbitals can distort a crystal far more than it really does."], "caution": "The crystal's structure or ground state is in some doubt; see the notes after the results.", "values": {"band_gap_eV": 1.31, "gap_type": "indirect", "valence_top_at": "near k = (0.41, 0.07, −0.27)", "conduction_bottom_at": "Γ", "least_direct_gap_eV": 1.41, "least_direct_gap_at": "Γ", "band_gap_with_spin_orbit_eV": 1.31, "sizes_of_the_largest_moments_within_atomic_spheres_μB": {"Fe": 4.0}}, "structure": {"cell": {"a": 5.291, "b": 5.331, "c": 5.586, "alpha": 90.84, "beta": 117.63, "gamma": 119.67}, "sites": [["Fe", "1a", 0, 0, 0], ["Fe", "1a", 0.0014, 0.5036, 0.4954], ["In", "1a", 0.4243, 0.712, 0.1377], ["Sn", "1a", 0.4175, 0.2081, 0.626], ["O", "1a", 0.202, 0.3926, 0.3199], ["O", "1a", 0.205, 0.2849, 0.8199], ["O", "1a", 0.4964, 0.1129, 0.3108], ["O", "1a", 0.5332, 0.9223, 0.8168], ["O", "1a", 0.8987, 0.6107, 0.8103], ["O", "1a", 0.9258, 0.8167, 0.3143]], "relaxed_in": "r²SCAN+U (U = 2.5 eV on Fe)", "starting_structure": "a calculated one from the Alexandria database"}, "ground_state": {"method": "r²SCAN+U", "program": "dft", "energy_above_hull_meV_per_atom": 39, "band_gap_eV": 0.85, "band_gap_with_spin_orbit_eV": 0.85, "magnetic_order": "ferrimagnetic"}, "notes_on_the_results": {"notes": ["Both edges belong to the majority spin.", "Spin–orbit coupling doesn't change the gap in r²SCAN+U on this structure, and so is taken not to change HSE06's.", "The remaining notes are on the crystal's structure and ground state.", "The crystal's relaxation began in space group R3 with 10 atoms in the primitive cell, and didn't keep that symmetry.", "The lowest calculated mixture of competing phases rests on the fitted energy of Fe, with which that metal's compounds are usually off by 0.1 eV for each of its atoms, and seldom by over 0.3. Alloys and other metal-rich compounds of Fe are left out in r²SCAN+U, and one of them might lower the mixture."]}, "run_times": {"this_property": ["HSE06 single point with band energies (10 atoms, 4×4×4 k-mesh, bands at 1 k-point, spin-polarised): 56 s on 16 vCPUs (AMD EPYC).", "PBEsol+U single point, 2 runs (10 atoms, 3×3×3 k-mesh, spin-polarised): 12 to 14 s each on 4 vCPUs (AMD EPYC).", "PBEsol+U search for the lowest filling of the orbitals (10 atoms, 3×3×3 k-mesh, spin-polarised, light settings): 36 s on 4 vCPUs (AMD EPYC).", "HSE06 single point with band energies (10 atoms, 4×4×4 k-mesh, bands at 1 k-point, spin-polarised): 5.0 min on 16 vCPUs (AMD EPYC).", "Together these used 1.7 vCPU-hours."]}}